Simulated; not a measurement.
{"formula": "CaPtInSn", "space_group": "Amm2", "property": "electric field gradients and quadrupole couplings", "method": {"name": "r²SCAN", "program": "dft", "known_error": "These runs use's own PAW data, which differ from the ground state's."}, "notes": ["The gradients are for atoms at rest. Vzz is the tensor's principal value of largest size. A coupling is the size of eQVzz/h, for the isotope's tabulated quadrupole moment Q (Stone, IAEA, INDC(NDS)-0833, 2021). A site's number counts its element's sites in the structure's order.", "Spin–orbit coupling is left out, which can move the gradients at and beside Pt, In and Sn. In our tests it moved some heavy elements' by next to nothing, and Bi's in Bi₂Se₃ by over half."], "caution": "Some of these results are doubtful; see the notes after them.", "structure": {"cell": {"a": 7.6, "b": 4.411, "c": 10.807}, "sites": [["Ca", "2a", 0, 0, 0], ["Ca", "2b", 0.5, 0, 0.1395], ["Pt", "2a", 0, 0, 0.2806], ["Pt", "2b", 0.5, 0, 0.8571], ["In", "4c", 0.2997, 0, 0.4297], ["Sn", "4c", 0.2023, 0, 0.7125]], "relaxed_in": "r²SCAN", "starting_structure": "a calculated one from the Open Quantum Materials Database"}, "values": {"sites": {"Ca1": {"Vzz_1e21_V_per_m2": 2.82, "asymmetry": 0.8, "isotope": "43Ca", "quadrupole_coupling_size_MHz": 2.79, "highest_NQR_line_MHz": 0.556}, "Ca2": {"Vzz_1e21_V_per_m2": -3.13, "asymmetry": 0.84, "isotope": "43Ca", "quadrupole_coupling_size_MHz": 3.09, "highest_NQR_line_MHz": 0.612}, "Pt1": {"Vzz_1e21_V_per_m2": 6.7, "asymmetry": 0.95, "Vzz_axis": "along a"}, "Pt2": {"Vzz_1e21_V_per_m2": 5.25, "asymmetry": 0.68, "Vzz_axis": "along a"}, "In": {"Vzz_1e21_V_per_m2": 9.69, "asymmetry": 0.34, "isotope": "115In", "quadrupole_coupling_size_MHz": 181, "highest_NQR_line_MHz": 29.9}, "Sn": {"Vzz_1e21_V_per_m2": 8.53, "asymmetry": 0.62}}}, "ground_state": {"method": "r²SCAN", "program": "dft", "energy_above_hull_meV_per_atom": 0, "magnetic_order": "none"}, "notes_on_the_results": {"notes": ["By Löwdin's projections in the DFT code, Pt1's d orbitals hold 9.07 electrons, and dxy + dx²−y² − (dxz + dyz)/2 − dz² is +0.08, with z along the axis of Vzz; Pt2's d orbitals hold 9.10 electrons, and dxy + dx²−y² − (dxz + dyz)/2 − dz² is +0.08, with z along the axis of Vzz. These counts move charge from anions to cations, so they compare only between sites with like neighbours, and to about 0.03 electron. A positive imbalance makes Vzz more positive, but uneven p orbitals, which aren't counted, often outweigh it.", "The gradient at Pt1 and Pt2 is what is left of large parts that cancel.", "At Ca1, Ca2, In and Sn, a coarser mesh of k-points may change the gradient by up to a quarter, or by 0.04 × 10²¹ V/m² where it is small.", "We haven't compared a gradient at Pt1 and Pt2 with measurement, so the known error doesn't cover it.", "Where the asymmetry is near 1, Vzz's sign and axis say little."]}, "run_times": {"this_property": ["r²SCAN single point with electric field gradients (8 atoms, 2,240 k-points): 2.0 min on 4 vCPUs (Intel Xeon).", "r²SCAN single point with electric field gradients on a coarser k-mesh as a check (8 atoms, 1,080 k-points): 65 s on 4 vCPUs (Intel Xeon).", "r²SCAN single point (8 atoms, 540 k-points): 50 s on 4 vCPUs (AMD EPYC).", "Together these used 16 vCPU-minutes."]}}